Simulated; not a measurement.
{"material": "amorphous Si₇₀H₁₁N₁₁C₈ at 2.339 g/cm³", "family": "covalent amorphous films", "design": {"base": "Si", "second": "N", "second_percent": 11, "third": "C", "third_percent": 8, "fourth": "H", "fourth_percent": 11, "packing": 97}, "nominal_atomic_percent": {"C": 8.0, "H": 11.0, "N": 11.0, "Si": 70.0}, "method": "One cell of this glass, which learned potentials quenched from the melt and DFT then relaxed. One cell's values scatter about the glass's. Springs hindered gas molecules from forming while it was hot, and where there is Si they also hinder any O from bonding to C or H. The density is an input. So fast a quench leaves far more dangling bonds than a real film has, and the composition may really crystallise or unmix. VASP then calculated the cells in r²SCAN+rVV10 at one k-point, without spin. A cell counts as relaxed if no force is over 0.15 eV/Å. A learned potential proposes how the ions follow a strain or a field, and directions in which it slides are pinned. That can leave one cell's modulus a fifth too high. The moduli are Voigt's averages, an upper bound. Neighbours are counted within 0.4 Å of the sum of their covalent radii but not across four-membered rings, and their means are over the atoms other than hydrogen. The mean bond length averages each kind of bond's median, and leaves out bonds to hydrogen. The formation energy is from the elements' crystals and molecules, whose runs had their own cutoff and k-meshes, with no correction. The electrons' responses are plain r²SCAN's. The spectrum is of independent electrons on a finer mesh, with the empty bands raised by HSE06's shift. The index is at 633 nm, from ε∞ in a finite field, with that spectrum's dispersion. A defect's absorption can pull a cell's index below √ε∞.", "check_against_measurements": {"summary": "Against measurements on deposited films, at their measured densities, this method's mean error, and its root-mean-square error in a change, were: Young's modulus 15% high and 31% (9 cases, and 4 with no value); index 31% high and 76% (10 cases, and 7 with no value); dielectric constant κ 4% low and 23% (13 cases, and 1 with no value). Over amorphous materials of all sorts, they were 1% high and 2% for 50 bond lengths, and 1% high and 13% for 53 coordination numbers. The index did no better than predicting no change. No formation energy or thermal conductivity was compared.", "properties": {"Young's modulus": {"bar": "missed, with an error in a change of 31%, against a bar of 22% and 143% for predicting no change", "least_change_taken_as_resolved": "37%"}, "dielectric constant κ": {"bar": "missed, with an error in a change of 23%, against a bar of 15% and 40% for predicting no change", "least_change_taken_as_resolved": "27%"}, "mean bond length": {"bar": "missed, with an error in a change of 2.7% among films, against a bar of 2% and 22% for predicting no change", "least_change_taken_as_resolved": "4%"}, "mean coordination number": {"bar": "missed, with an error in a change of 13% (15% among films), against a bar of 10% and 69% for predicting no change", "least_change_taken_as_resolved": "17%"}}, "failed": {"refractive index": "an error in a change of 76%, against a bar of 3.5% and 18% for predicting no change"}}, "atoms_in_the_cell": {"C": 9, "H": 12, "N": 12, "Si": 77}, "density_g_per_cm3": 2.339, "youngs_modulus_gpa": 124.841, "mean_coordination": 3.816, "mean_bond_length_angstrom": 2.161, "formation_energy_ev_per_atom": 0.026, "pressure_gpa": -1.903, "bulk_modulus_gpa": 72.523, "shear_modulus_gpa": 51.456, "hse06_gap_between_levels_at_gamma_ev": 0.339, "failures": ["It gave no response to a field. Its ε∞ was very uneven or far too large, as a level in the gap can make it, and is left out."], "structure_from_the_learned_potential": {"cubic_cell_side_angstrom": 12.028, "positions_angstrom": {"C": [[8.781, 11.355, 1.932], [10.639, 1.66, 1.582], [4.554, 2.576, 3.27], [7.522, 1.746, 2.921], [3.032, 1.297, 5.406], [5.882, 0.282, 0.99], [1.504, 1.202, 2.657], [4.067, 10.581, 5.471], [11.408, 11.744, 3.896]], "H": [[11.503, 10.706, 9.942], [3.442, 4.279, 0.112], [10.954, 7.639, 0.793], [2.269, 8.68, 1.858], [4.163, 9.609, 0.521], [9.565, 9.655, 3.944], [8.062, 4.431, 0.238], [11.148, 8.407, 9.554], [8.525, 7.502, 0.717], [3.524, 1.147, 10.047], [3.042, 8.16, 11.425], [5.946, 1.86, 10.745]], "N": [[4.37, 0.231, 7.811], [1.004, 0.473, 11.944], [5.889, 0.965, 5.315], [6.622, 9.32, 1.144], [8.565, 11.818, 4.844], [3.802, 11.835, 2.805], [4.766, 7.118, 0.982], [5.81, 3.314, 0.86], [3.487, 1.757, 0.551], [8.203, 1.567, 0.042], [4.506, 8.996, 3.043], [6.352, 10.97, 3.467]], "Si": [[7.485, 8.289, 12.008], [1.711, 4.574, 4.621], [10.691, 1.817, 10.1], [1.697, 8.326, 4.879], [1.291, 9.712, 1.431], [0.193, 6.953, 7.623], [9.73, 1.708, 7.977], [6.701, 4.809, 0.77], [3.546, 6.2, 1.865], [7.003, 6.61, 4.691], [4.03, 0.111, 1.032], [10.604, 3.453, 0.931], [8.653, 9.859, 10.679], [3.585, 7.659, 3.72], [0.778, 3.789, 0.106], [5.204, 3.881, 9.779], [1.166, 11.353, 3.139], [9.632, 11.103, 3.648], [10.557, 9.746, 9.292], [2.112, 10.597, 5.25], [11.194, 8.854, 1.62], [9.035, 2.892, 11.264], [9.901, 10.621, 0.607], [7.707, 3.331, 3.93], [4.992, 8.762, 1.413], [6.941, 10.891, 1.841], [3.65, 7.391, 7.7], [10.486, 10.16, 6.949], [1.777, 8.303, 8.862], [6.989, 11.28, 9.772], [4.67, 10.591, 3.697], [1.995, 6.405, 6.254], [2.607, 10.458, 9.612], [6.265, 2.717, 7.971], [0.204, 5.964, 2.823], [2.152, 11.126, 11.85], [4.805, 5.867, 4.919], [4.844, 4.042, 6.538], [5.621, 2.669, 4.867], [7.095, 8.716, 6.075], [11.983, 11.562, 5.75], [11.625, 7.944, 3.886], [1.497, 2.339, 8.076], [3.163, 1.288, 3.585], [2.79, 2.925, 6.197], [11.24, 5.304, 8.922], [4.367, 3.136, 11.934], [9.81, 4.135, 4.628], [7.679, 0.502, 7.923], [8.646, 7.32, 7.246], [0.329, 3.454, 9.825], [4.347, 6.136, 9.709], [10.083, 5.08, 2.536], [4.867, 9.288, 6.735], [3.888, 4.353, 3.328], [11.745, 1.62, 6.746], [8.807, 1.163, 1.646], [5.757, 6.622, 11.633], [7.067, 0.354, 4.204], [2.331, 7.024, 10.779], [5.901, 2.016, 2.018], [11.726, 1.462, 3.155], [7.729, 5.459, 2.759], [7.586, 4.238, 9.925], [11.276, 0.524, 0.043], [4.395, 0.306, 6.07], [9.047, 5.848, 9.096], [6.733, 0.822, 11.466], [11.796, 3.049, 4.906], [8.329, 10.872, 6.3], [1.49, 5.93, 0.758], [4.865, 10.744, 8.655], [2.933, 0.611, 8.778], [8.435, 3.691, 7.733], [8.467, 5.341, 6.059], [10.657, 7.968, 6.192], [1.758, 1.756, 0.866]]}}, "structure_relaxed_by_dft": {"cubic_cell_side_angstrom": 12.028, "positions_angstrom": {"C": [[8.775, 11.347, 1.931], [10.641, 1.646, 1.567], [4.553, 2.564, 3.267], [7.537, 1.763, 2.934], [2.998, 1.228, 5.422], [5.886, 0.286, 0.996], [1.515, 1.204, 2.661], [4.099, 10.575, 5.491], [11.405, 11.734, 3.891]], "H": [[11.499, 10.669, 9.942], [3.446, 4.291, 0.117], [10.964, 7.649, 0.757], [2.239, 8.619, 1.822], [4.151, 9.682, 0.576], [9.54, 9.642, 3.938], [8.046, 4.597, 0.178], [11.126, 8.347, 9.56], [8.507, 7.467, 0.733], [3.497, 1.191, 10.068], [3.007, 8.133, 11.441], [5.914, 1.827, 10.749]], "N": [[4.394, 0.242, 7.831], [1.004, 0.462, 11.971], [5.906, 0.981, 5.333], [6.605, 9.323, 1.132], [8.566, 11.817, 4.851], [3.796, 11.818, 2.802], [4.718, 7.137, 0.969], [5.827, 3.328, 0.864], [3.5, 1.767, 0.54], [8.201, 1.569, 0.044], [4.512, 8.982, 3.062], [6.352, 10.984, 3.465]], "Si": [[7.473, 8.267, 0.001], [1.708, 4.592, 4.548], [10.711, 1.794, 10.061], [1.705, 8.389, 4.888], [1.312, 9.715, 1.44], [0.233, 6.954, 7.583], [9.726, 1.718, 7.949], [6.698, 4.832, 0.777], [3.499, 6.203, 1.857], [7.0, 6.582, 4.718], [4.035, 0.111, 1.037], [10.592, 3.453, 0.931], [8.641, 9.814, 10.674], [3.569, 7.65, 3.734], [0.779, 3.782, 0.125], [5.268, 3.888, 9.798], [1.196, 11.348, 3.148], [9.633, 11.095, 3.644], [10.555, 9.699, 9.294], [2.135, 10.685, 5.267], [11.196, 8.867, 1.592], [9.075, 2.859, 11.247], [9.879, 10.628, 0.578], [7.694, 3.361, 3.95], [4.975, 8.772, 1.421], [6.943, 10.894, 1.836], [3.636, 7.419, 7.669], [10.502, 10.153, 6.955], [1.779, 8.327, 8.839], [6.991, 11.268, 9.798], [4.679, 10.585, 3.71], [2.015, 6.42, 6.184], [2.634, 10.46, 9.626], [6.233, 2.685, 7.97], [0.179, 5.965, 2.79], [2.165, 11.128, 11.856], [4.804, 5.82, 4.891], [4.771, 3.996, 6.524], [5.612, 2.678, 4.863], [7.126, 8.704, 6.095], [11.983, 11.561, 5.762], [11.644, 7.951, 3.876], [1.478, 2.322, 8.087], [3.165, 1.28, 3.596], [2.742, 2.877, 6.212], [11.321, 5.366, 8.991], [4.379, 3.151, 11.931], [9.825, 4.162, 4.633], [7.675, 0.494, 7.924], [8.698, 7.325, 7.283], [0.344, 3.441, 9.835], [4.306, 6.129, 9.692], [10.057, 5.08, 2.521], [4.897, 9.282, 6.734], [3.87, 4.34, 3.289], [11.74, 1.628, 6.722], [8.804, 1.162, 1.654], [5.722, 6.624, 11.632], [7.075, 0.363, 4.209], [2.27, 7.025, 10.751], [5.914, 2.021, 2.018], [11.722, 1.455, 3.149], [7.698, 5.47, 2.769], [7.652, 4.234, 9.952], [11.27, 0.517, 0.021], [4.414, 0.306, 6.086], [9.114, 5.882, 9.15], [6.736, 0.821, 11.475], [11.809, 3.062, 4.886], [8.34, 10.861, 6.303], [1.455, 5.94, 0.746], [4.877, 10.735, 8.665], [2.949, 0.619, 8.798], [8.403, 3.705, 7.733], [8.491, 5.358, 6.088], [10.676, 7.967, 6.167], [1.767, 1.757, 0.879]]}}, "run_times": ["melt and quenches on learned NEPs in LAMMPS, and an anneal on PET-MAD-S 1.6, 6 runs (107 to 110 atoms): 4,404 to 5,458 s each on 4 vCPUs (AMD EPYC).", "r²SCAN+rVV10 relaxation in VASP, 6 runs (107 to 110 atoms): 419 to 822 s each on 16 vCPUs (AMD EPYC, Intel Xeon).", "r²SCAN response to a field in VASP, 3 runs (109 to 110 atoms): 909 to 2,118 s each on 16 vCPUs (AMD EPYC, Intel Xeon).", "r²SCAN+rVV10 force constants in VASP, 3 runs (109 to 110 atoms): 597 to 681 s each on 16 vCPUs (AMD EPYC, Intel Xeon).", "r²SCAN+rVV10 elastic constants in VASP, 6 runs (107 to 110 atoms): 862 to 3,352 s each on 16 vCPUs (AMD EPYC, Intel Xeon).", "HSE06 levels in VASP, 4 runs (107 to 110 atoms): 115 to 253 s each on 16 vCPUs (AMD EPYC, Intel Xeon).", "r²SCAN optical spectrum in VASP, 4 runs (107 to 110 atoms): 519 to 946 s each on 16 vCPUs (AMD EPYC, Intel Xeon).", "r²SCAN response to a field in VASP, with no result: 77 s on 16 vCPUs (Intel Xeon)."]}